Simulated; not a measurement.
{"formula": "K3Ta2AsSe11", "space_group": "Cc", "property": "the gap in a hybrid that is tuned to an exact condition in this crystal", "method": {"name": "an optimally tuned hybrid, starting from the crystal as relaxed in r²SCAN+rVV10", "program": "Our DFT code; Quantum ESPRESSO 7.5 and the patched development version 8.0dev_s227 for the tuning; Wannier90 4.0.3", "run_in": "an optimally tuned hybrid with spin–orbit coupling", "in_general": "It is a PBE-based variant of Wing et al.'s hybrid (arXiv:2012.03278). Exact exchange has a share 1/ε∞ at long range. At short range it is tuned until removing an electron from a valence Wannier function costs its level's depth. Elements beyond Ni bring spin–orbit coupling. On 16 simple solids' measured cells, ours missed measured gaps by 0.13 eV on average, 0.4 at worst, allowing for omitted zero-point motion. Quantum ESPRESSO gives the energies, Wannier90 the function, pydefect the images' term and our DFT code the bands. Our own scripts find the share and the function's level and spread, and take spin–orbit coupling and off-mesh edges from a simpler hybrid.", "caveats": ["With r²SCAN's permittivity in place of a hybrid's, this version's gaps lay 0.1 eV under the published method's on average in 16 solids, and 0.3 eV under at most."]}, "notes": ["The crystal as relaxed in r²SCAN+rVV10 was calculated, with no atom moved, in a hybrid based on PBE whose share of exact exchange changes smoothly with the distance between electrons, from one value to another, and is half-way at 1.3 Å. That distance, set by a range parameter of 0.2 per bohr, is held fixed. Quantum ESPRESSO and Wannier90 tuned the share, and our DFT code gave the bands.", "None of the solids behind this hybrid's stated error has an element beyond Ba, so its error here may be larger."], "caution": "Some of these results are doubtful; see the notes after them.", "structure": {"cell": {"a": 14.902, "b": 12.882, "c": 9.946, "beta": 100.61}, "sites": [["K", "4a", 0, 0.0674, 0], ["K", "4a", 0.1174, 0.417, 0.7547], ["K", "4a", 0.2431, 0.0751, 0.6626], ["Ta", "4a", 0.1988, 0.2286, 0.2728], ["Ta", "4a", 0.3832, 0.2921, 0.0878], ["As", "4a", 0.4604, 0.1495, 0.8173], ["Se", "4a", 0.0372, 0.1703, 0.6742], ["Se", "4a", 0.087, 0.3117, 0.0724], ["Se", "4a", 0.1174, 0.3497, 0.4268], ["Se", "4a", 0.1271, 0.076, 0.3299], ["Se", "4a", 0.2031, 0.2019, 0.0127], ["Se", "4a", 0.2986, 0.4656, 0.0264], ["Se", "4a", 0.3078, 0.4062, 0.2521], ["Se", "4a", 0.332, 0.248, 0.4838], ["Se", "4a", 0.3683, 0.1554, 0.2945], ["Se", "4a", 0.3915, 0.3159, 0.8284], ["Se", "4a", 0.395, 0.0922, 0.0123]], "relaxed_in": "r²SCAN+rVV10", "starting_structure": "a measured one from the Crystallography Open Database"}, "values": {"band_gap_by_the_optimally_tuned_hybrid_in_eV": 2.26, "excess_of_the_least_direct_gap_over_the_band_gap_by_the_optimally_tuned_hybrid_in_eV": 0.05, "tuned_share_of_exact_exchange_at_short_range_in_%": 28.7, "spread_of_the_Wannier_function_that_it's_tuned_on_in_Å²": 2.6}, "notes_on_the_results": {"notes": ["At long range the share is 14.9%, the inverse of the electronic permittivity, which by perturbation theory in r²SCAN is 6.71, the mean of the principal values 5.49, 5.85 and 8.79. One share is a rough description of screening that differs so much by direction.", "The share at short range was tuned on a Wannier function of the topmost isolated valence bands (30 per formula unit), the one whose mean level was highest in a first trial. Its centre is 0.36 Å from Se, and its spread is 2.60 Å².", "In exact theory, taking an electron out of the highest filled level costs just that level's depth. A solid's bands are too spread out to show whether a hybrid obeys this, so it is asked of the function. In a cell of 34 atoms, with 0.32 eV added for the hole's periodic images, taking the electron out cost 0.04 eV more than the depth at a share of 26%, and 0.02 eV less than the depth at a share of 30%. A straight line through those gives the tuned share, 28.7%. An error of a tenth in the images' term would move that by 2.0 points.", "Band gap in the tuned hybrid, with spin–orbit coupling: 2.26 eV, indirect, from a point near k = (0.42, 0, 0.33) to a point near k = (0.85, 0, −0.58). At their nearest, the two edges' k-points lie 0.20 Å⁻¹ apart. The least direct gap is 2.31 eV, at a point near k = (0.73, 0.07, −0.58). Without the coupling the band gap is 2.30 eV. The change that the coupling makes was found on a coarser k-mesh. Here k is in the reciprocal axes of the conventional cell."]}, "run_times": {"this_calculation": ["Our DFT code, r²SCAN DFPT permittivity and Born charges with their ground state (34 atoms, 18 k-points, further k-points of its own for the field's response): 2.7 min on 16 vCPUs (AMD EPYC).", "pydefect, image-charge correction: 2 s on 4 vCPUs (Intel Xeon).", "Our DFT code, PBE-based global hybrid single point with band energies, 2 runs (34 atoms): 4.9 min (4 k-points, bands at 7 k-points) and 11 min (9 k-points, bands at 8 k-points) on 32 vCPUs (AMD EPYC).", "Our DFT code, range-separated hybrid single point, 2 runs (34 atoms): 82 s (4 k-points) and 2.9 min (9 k-points) on 32 vCPUs (AMD EPYC).", "Our DFT code, r²SCAN+SOC single point with band energies (34 atoms, 9 k-points, with a search for the band edges over many further k-points): 89 s on 16 vCPUs (AMD EPYC).", "Our DFT code, PBE-based global hybrid+SOC single point with band energies (34 atoms, 4 k-points, bands at 4 k-points): 43 min on 32 vCPUs (Intel Xeon)."]}}